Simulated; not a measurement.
{"formula": "K3LiMn2Br9", "space_group": "P-3m1", "property": "band gap", "method": {"name": "HSE06, without phonons or spin–orbit coupling", "program": "dft", "known_error": "In our tests HSE06 and r²SCAN disagreed on which magnets are half-metals, as on Co₂MnSi and Co₂FeSi, and we have no test of one spin's gap against measurement."}, "notes": ["HSE06 exaggerates a metal's splitting of the spins, and can make a half-metal of one that really has no such gap, or no moments.", "The calculation keeps the crystal's symmetry, so it could miss a gap that needs orbitals or charges to order, or atoms to pair.", "The remaining notes are on the crystal's structure and ground state.", "r²SCAN+U+rVV10 can choose the wrong magnetic order, or give one to a crystal that really has none."], "caution": "The crystal's structure or ground state is in some doubt; see the notes after the results.", "values": {"band_gap_eV": 0.0, "gap_of_one_spin_eV": 4.31, "sizes_of_the_largest_moments_within_atomic_spheres_μB": {"Mn": 4.3}}, "structure": {"cell": {"a": 7.378, "c": 9.085}, "sites": [["K", "1a", 0, 0, 0], ["K", "2d", "1/3", "2/3", 0.3477], ["Li", "1b", 0, 0, 0.5], ["Mn", "2d", "1/3", "2/3", 0.826], ["Br", "3e", 0.5, 0, 0], ["Br", "6i", 0.167, 0.833, 0.6717]], "relaxed_in": "r²SCAN+U+rVV10 (U = 1.7 eV on Mn)", "starting_structure": "a calculated one from the Alexandria database"}, "ground_state": {"method": "r²SCAN+U+rVV10", "program": "dft", "energy_above_hull_meV_per_atom": 54, "band_gap_eV": 0.0, "magnetic_order": "ferromagnetic"}, "notes_on_the_results": {"notes": ["It is a half-metal in HSE06: the minority spin has a gap of 4.31 eV, with the Fermi level about 0.7 eV above the gap's lower edge.", "In r²SCAN+U+rVV10 it is a half-metal too.", "The remaining notes are on the crystal's structure and ground state.", "The ground state's Fermi level lies about 0.3 eV below a gap of about 2.9 eV, with 1 hole between them for every 15 atoms.", "The crystal comes out as a metal with its U, which suits insulators: a U favours moments, and an order of charges or orbitals that would open a gap can be missed."]}, "run_times": {"this_property": ["HSE06 single point with band energies (15 atoms, 36 k-points, bands at 4 k-points, spin-polarised): 76 s on 16 vCPUs (Intel Xeon).", "HSE06 single point with band energies (15 atoms, 36 k-points, bands at 4 k-points, spin-polarised): 51 s on 32 vCPUs (Intel Xeon).", "PBEsol+U single point, 2 runs (15 atoms, 9 k-points, spin-polarised): 8 to 12 s each on 4 vCPUs (Intel Xeon).", "PBEsol+U search for the lowest filling of the orbitals (15 atoms, 9 k-points, spin-polarised, light settings): 11 s on 4 vCPUs (Intel Xeon).", "Together these used 50 vCPU-minutes."]}}